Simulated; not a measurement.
{"material": "amorphous Ti₃₇Zr₃₇Hf₂₆ oxide", "family": "amorphous high-κ oxides", "design": {"base": "Hf", "second": "Zr", "second_percent": 37, "third": "Ti", "third_percent": 37, "fourth": null, "fourth_percent": 0, "nitrogen": 0}, "nominal_atomic_percent": {"Hf": 8.67, "O": 66.67, "Ti": 12.33, "Zr": 12.33}, "method": "One cell of this glass, which learned potentials quenched from the melt and DFT then relaxed. One cell's values scatter about the glass's. Springs kept the hot anions from pairing. So fast a quench leaves more disorder than a real glass has, and the composition may really crystallise or unmix. VASP then calculated the cells in r²SCAN+rVV10 at one k-point, without spin. A cell counts as relaxed if no force is over 0.15 eV/Å. A learned potential proposes how the ions follow a strain or a field, and directions in which it slides are pinned. That can leave one cell's modulus a fifth too high. The moduli are Voigt's averages, an upper bound. Neighbours are counted within 1.32 times the cation's usual distance to its three nearest anions, and their means are over the cations. The mean bond length averages each kind of bond's median. The formation energy is from the elements' crystals and molecules, whose runs had their own cutoff and k-meshes, with no correction. The electrons' responses are plain r²SCAN's. The spectrum is of independent electrons on a finer mesh, with the empty bands raised by HSE06's shift. Tauc's line is fitted where α is 30,000 to 200,000 per cm, and no gap is given where it ends well below the cells' lowest transitions. The index is at 633 nm, from ε∞ in a finite field, with that spectrum's dispersion.", "check_against_measurements": {"summary": "Against measurements on dense films and bulk glasses of oxides and oxynitrides, this method's mean error, and its root-mean-square error in a change, were: density 1% low and 5% (45 cases); Young's modulus 18% low and 21% (29 cases); index 1% high and 3% (34 cases); dielectric constant κ 3% low and 37% (76 cases); Tauc gap 13% low and 23% (31 cases, and 1 with no value). Over amorphous materials of all sorts, they were 1% high and 2% for 50 bond lengths, and 1% high and 13% for 53 coordination numbers. No formation energy or thermal conductivity was compared.", "properties": {"density": {"bar": "met", "least_change_taken_as_resolved": "12%"}, "Young's modulus": {"bar": "missed, with an error in a change of 21% (23% among films), against a bar of 11% and 64% for predicting no change", "least_change_taken_as_resolved": "26%"}, "refractive index": {"bar": "missed, with an error in a change of 4.1% among films, against a bar of 3.5% and 19% for predicting no change", "least_change_taken_as_resolved": "7%"}, "dielectric constant κ": {"bar": "missed, with an error in a change of 37% (45% among films), against a bar of 15% and 90% for predicting no change", "least_change_taken_as_resolved": "57%"}, "Tauc gap": {"bar": "missed, with an error in a change of 23%, against a bar of 9% and 39% for predicting no change", "least_change_taken_as_resolved": "26%"}, "mean bond length": {"bar": "missed, with an error in a change of 2.7% among films, against a bar of 2% and 22% for predicting no change", "least_change_taken_as_resolved": "4%"}, "mean coordination number": {"bar": "missed, with an error in a change of 13% (15% among films), against a bar of 10% and 69% for predicting no change", "least_change_taken_as_resolved": "17%"}}}, "known_limit": "In the comparison with measurements, five of nine films with much La or Zr had a calculated κ of 1.6 to 1.8 times the measured one, though two of LaLuO₃ had a third too little. So a rise in κ that comes from adding either may not be real.", "atoms_in_the_cell": {"Hf": 9, "O": 66, "Ti": 12, "Zr": 12}, "density_g_per_cm3": 6.094, "mean_coordination": 6.212, "mean_bond_length_angstrom": 2.062, "formation_energy_ev_per_atom": -3.568, "static_dielectric_constant": 25.669, "refractive_index": 2.237, "tauc_gap_ev": 4.367, "electronic_dielectric_constant": 4.797, "hse06_gap_between_levels_at_gamma_ev": 4.327, "failures": ["It gave no elastic constants. They came out unstable, which this method's noise can cause."], "structure_from_the_learned_potential": {"cubic_cell_side_angstrom": 10.572, "positions_angstrom": {"Hf": [[5.604, 3.927, 6.208], [8.808, 4.681, 8.855], [1.883, 5.944, 7.568], [0.355, 9.828, 1.739], [8.423, 1.898, 6.355], [9.737, 8.071, 7.453], [7.984, 1.086, 1.556], [0.218, 2.223, 3.234], [1.425, 2.734, 8.507]], "O": [[1.977, 2.091, 4.28], [6.95, 2.79, 5.276], [7.277, 5.224, 10.046], [7.129, 2.694, 2.665], [1.481, 0.957, 1.986], [10.34, 1.706, 7.435], [2.718, 4.02, 7.367], [1.351, 9.115, 0.045], [7.532, 0.025, 5.774], [3.273, 4.899, 2.339], [1.282, 4.496, 4.985], [9.983, 5.449, 10.474], [3.327, 1.676, 9.084], [8.557, 3.821, 6.987], [7.947, 1.093, 8.183], [1.755, 3.952, 10.167], [3.338, 6.329, 8.989], [3.251, 9.552, 8.243], [2.033, 9.186, 2.907], [2.045, 9.775, 5.673], [7.68, 8.124, 6.756], [6.837, 10.179, 0.541], [5.751, 8.585, 9.2], [7.188, 7.664, 1.423], [1.093, 1.055, 9.693], [0.647, 7.185, 8.736], [4.261, 0.076, 4.5], [4.563, 3.686, 0.074], [8.186, 5.391, 2.315], [0.474, 6.835, 6.15], [4.362, 2.264, 6.08], [6.389, 5.121, 4.669], [4.941, 6.672, 0.682], [0.198, 6.45, 3.426], [9.927, 1.096, 5.122], [8.965, 6.201, 7.629], [9.516, 2.644, 1.54], [10.011, 9.266, 5.797], [5.433, 0.637, 7.915], [5.56, 7.467, 4.388], [2.088, 1.501, 6.796], [0.426, 9.833, 7.95], [5.799, 4.79, 2.274], [9.874, 2.98, 9.577], [8.699, 9.249, 8.775], [5.262, 9.138, 6.444], [4.352, 1.936, 2.363], [9.891, 7.969, 1.156], [7.819, 8.403, 4.176], [9.361, 3.557, 4.336], [3.96, 4.457, 5.008], [10.191, 8.877, 3.473], [5.748, 6.173, 6.87], [0.873, 3.925, 2.269], [6.516, 2.067, 0.326], [3.869, 10.224, 0.446], [0.341, 4.51, 7.696], [9.441, 0.126, 0.48], [3.001, 7.223, 6.523], [6.017, 3.558, 8.097], [7.318, 0.072, 3.215], [1.756, 6.409, 0.978], [2.726, 6.771, 3.937], [8.56, 6.127, 4.867], [9.624, 0.549, 2.865], [5.021, 9.288, 2.425]], "Ti": [[5.473, 3.018, 1.607], [2.712, 3.075, 5.607], [0.586, 7.309, 0.013], [8.896, 10.09, 4.34], [6.678, 5.956, 0.976], [2.613, 10.435, 9.694], [5.723, 8.9, 0.623], [1.595, 5.321, 3.288], [7.681, 4.092, 3.658], [0.624, 0.214, 6.398], [6.975, 6.904, 5.57], [0.056, 3.858, 0.515]], "Zr": [[9.945, 5.006, 5.879], [3.859, 0.261, 6.58], [3.37, 5.336, 0.286], [8.893, 7.237, 2.839], [9.743, 0.485, 9.121], [4.556, 5.805, 3.67], [5.925, 9.525, 4.255], [6.924, 9.789, 7.805], [1.378, 8.147, 4.613], [4.507, 7.61, 7.775], [5.28, 2.196, 9.235], [3.399, 0.133, 2.544]]}}, "structure_relaxed_by_dft": {"cubic_cell_side_angstrom": 10.568, "positions_angstrom": {"Hf": [[5.611, 3.959, 6.192], [8.825, 4.666, 8.845], [1.867, 5.946, 7.526], [0.344, 9.778, 1.791], [8.414, 1.879, 6.384], [9.716, 8.068, 7.468], [7.969, 1.051, 1.553], [0.201, 2.197, 3.22], [1.418, 2.744, 8.496]], "O": [[1.975, 2.197, 4.249], [6.982, 2.821, 5.257], [7.293, 5.209, 10.052], [7.137, 2.674, 2.636], [1.461, 0.933, 2.016], [10.316, 1.69, 7.443], [2.732, 4.035, 7.382], [1.307, 9.123, 0.04], [7.499, 0.047, 5.778], [3.268, 4.885, 2.298], [1.316, 4.569, 5.087], [9.992, 5.425, 10.457], [3.332, 1.645, 9.005], [8.585, 3.808, 6.971], [7.942, 1.08, 8.214], [1.77, 3.939, 10.173], [3.331, 6.335, 8.935], [3.253, 9.542, 8.221], [2.034, 9.156, 2.923], [2.023, 9.812, 5.667], [7.654, 8.112, 6.776], [6.826, 10.161, 0.518], [5.73, 8.556, 9.187], [7.204, 7.664, 1.44], [1.098, 1.079, 9.694], [0.638, 7.171, 8.719], [4.235, 0.091, 4.494], [4.567, 3.661, 0.038], [8.182, 5.384, 2.323], [0.431, 6.881, 6.147], [4.377, 2.287, 6.091], [6.394, 5.132, 4.637], [4.959, 6.668, 0.705], [0.229, 6.414, 3.452], [9.911, 1.131, 5.1], [8.947, 6.19, 7.617], [9.524, 2.616, 1.541], [9.917, 9.349, 5.876], [5.438, 0.625, 7.905], [5.532, 7.469, 4.387], [2.057, 1.546, 6.756], [0.459, 9.825, 7.975], [5.8, 4.762, 2.239], [9.873, 2.969, 9.576], [8.701, 9.23, 8.803], [5.248, 9.145, 6.426], [4.367, 1.916, 2.34], [9.917, 7.925, 1.217], [7.787, 8.403, 4.198], [9.388, 3.587, 4.307], [3.967, 4.472, 4.983], [10.183, 8.855, 3.553], [5.701, 6.167, 6.837], [0.862, 3.929, 2.284], [6.529, 2.057, 0.302], [3.815, 10.231, 0.442], [0.333, 4.517, 7.718], [9.448, 0.1, 0.502], [2.938, 7.274, 6.452], [6.074, 3.541, 8.069], [7.303, 0.062, 3.212], [1.788, 6.441, 0.924], [2.759, 6.745, 3.893], [8.557, 6.145, 4.869], [9.606, 0.513, 2.864], [5.02, 9.28, 2.406]], "Ti": [[5.476, 3.006, 1.577], [2.718, 3.108, 5.61], [0.586, 7.32, 10.567], [8.876, 10.085, 4.352], [6.715, 5.943, 0.987], [2.592, 10.434, 9.673], [5.74, 8.847, 0.641], [1.617, 5.281, 3.318], [7.684, 4.044, 3.667], [0.594, 0.216, 6.413], [6.966, 6.915, 5.565], [0.064, 3.841, 0.52]], "Zr": [[9.933, 5.02, 5.876], [3.843, 0.3, 6.584], [3.382, 5.331, 0.254], [8.909, 7.212, 2.896], [9.748, 0.468, 9.148], [4.585, 5.804, 3.623], [5.902, 9.528, 4.258], [6.92, 9.776, 7.824], [1.484, 8.105, 4.67], [4.475, 7.648, 7.745], [5.295, 2.189, 9.209], [3.384, 0.131, 2.535]]}}, "run_times": ["melt and quench on the learned potential PET-MAD-S 1.6 (with VASP's single points, to correct its pressure), 6 runs (96 to 102 atoms): 4,470 to 4,987 s each on 4 vCPUs (AMD EPYC).", "r²SCAN+rVV10 relaxation in VASP, 6 runs (96 to 102 atoms): 293 to 5,064 s each on 16 vCPUs (AMD EPYC, Intel Xeon).", "r²SCAN response to a field in VASP, 4 runs (96 to 102 atoms): 1,057 to 1,880 s each on 16 vCPUs (AMD EPYC, Intel Xeon).", "r²SCAN+rVV10 force constants in VASP, 4 runs (96 to 102 atoms): 308 to 1,170 s each on 16 vCPUs (AMD EPYC).", "r²SCAN+rVV10 elastic constants in VASP, with no result: 1,008 s on 16 vCPUs (Intel Xeon).", "HSE06 levels in VASP, 4 runs (96 to 102 atoms): 113 to 326 s each on 16 vCPUs (AMD EPYC, Intel Xeon).", "r²SCAN optical spectrum in VASP, 4 runs (96 to 102 atoms): 573 to 893 s each on 16 vCPUs (AMD EPYC).", "r²SCAN+rVV10 elastic constants in VASP, 5 runs (96 to 102 atoms): 492 to 1,555 s each on 16 vCPUs (AMD EPYC)."]}